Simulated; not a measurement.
{"material": "amorphous Si₉₅Al₅ oxide", "nominal_atomic_percent": {"Al": 1.68, "O": 66.39, "Si": 31.93}, "how_its_cells_were_made": "The learned potential PET-MAD-S 1.6 cooled 6 melts of about 101 atoms (starting temperature 4400 to 4500 K) at 96 to 99 K/ps, with its pressure corrected to DFT's, to 45% of their starting temperature, and then to 300 K in a few ps. VASP, in r²SCAN+rVV10 without spin, then relaxed each glass's atoms and volume at 0 K. Springs kept the hot anions from pairing. So fast a quench leaves more disorder than a real glass has, and the composition may really crystallise or unmix.", "cell": "Number 2 of 6. One cell's values scatter about the glass's.", "atoms_in_the_cell": {"Al": 2, "O": 67, "Si": 32}, "structure": {"method": "A learned potential's quench, last relaxed in r²SCAN+rVV10 by our DFT code.", "cubic_cell_side_angstrom": 11.374, "positions_angstrom": {"Al": [[8.21, 8.05, 3.25], [11.31, 3.48, 5.04]], "O": [[11.34, 8.07, 5.17], [2.87, 5.55, 9.52], [3.89, 8.46, 4.73], [4.51, 3.25, 7.29], [7.11, 6.91, 10.18], [3.64, 4.2, 4.98], [0.26, 5.37, 9.21], [3.62, 8.27, 2.19], [5.63, 10.4, 5.36], [10.55, 5.73, 0.34], [7.95, 10.14, 8.42], [7.49, 0.37, 1.16], [8.17, 9.37, 11.07], [9.64, 0.75, 8.07], [2.16, 4.45, 7.34], [9.11, 7.86, 9.08], [4.19, 9.67, 0.08], [8.91, 5.26, 9.73], [4.43, 5.83, 6.84], [0.75, 2.58, 0.89], [11.37, 5.46, 5.34], [5.74, 8.1, 6.51], [11.13, 3.36, 3.31], [7.22, 2.85, 0.79], [10.01, 3.64, 6.2], [1.03, 2.29, 5.59], [4.51, 0.67, 7.87], [5.48, 10.22, 2.26], [10.38, 10.1, 1.11], [1.54, 10.13, 0.11], [1.94, 6.89, 3.92], [2.57, 8.06, 10.21], [0.41, 7.92, 0.93], [4.34, 6.13, 3.4], [3.65, 9.72, 6.98], [10.02, 9.78, 6.79], [9.26, 7.78, 1.65], [8.85, 1.19, 10.57], [9.39, 6.07, 7.46], [0.28, 0.85, 2.72], [8.08, 11.32, 6.04], [1.95, 0.38, 7.26], [10.5, 3.44, 10.49], [0.1, 1.11, 10.09], [6.93, 6.22, 7.84], [5.29, 3.81, 2.63], [7.85, 4.3, 2.9], [10.6, 10.48, 4.36], [8.0, 9.65, 2.37], [1.09, 9.75, 2.68], [6.1, 8.01, 1.04], [10.93, 6.45, 2.98], [9.61, 2.0, 1.59], [1.74, 11.25, 4.7], [4.57, 6.5, 11.14], [6.11, 1.6, 5.93], [2.93, 10.58, 9.38], [7.03, 0.43, 3.72], [8.85, 8.59, 4.71], [7.13, 6.78, 3.38], [10.13, 10.28, 9.77], [6.59, 5.37, 0.87], [8.78, 5.63, 4.98], [3.56, 1.48, 5.56], [4.65, 7.45, 8.76], [6.18, 4.85, 4.84], [1.65, 3.23, 9.75]], "Si": [[3.65, 4.44, 6.62], [5.49, 6.85, 7.51], [0.55, 9.51, 1.18], [8.92, 10.87, 7.31], [8.81, 9.34, 9.55], [3.43, 7.44, 3.58], [8.98, 9.34, 1.05], [4.72, 9.18, 5.9], [10.03, 0.54, 9.64], [1.7, 4.64, 8.91], [10.69, 6.86, 1.45], [4.84, 8.98, 1.39], [4.69, 1.76, 6.69], [3.65, 6.89, 9.89], [0.4, 6.74, 4.36], [11.12, 2.26, 2.15], [3.25, 11.01, 7.88], [2.81, 9.6, 10.62], [0.59, 10.96, 3.64], [8.24, 6.46, 8.83], [10.39, 5.02, 10.23], [6.69, 0.24, 5.3], [2.0, 1.06, 5.77], [6.7, 4.05, 1.77], [4.82, 4.69, 3.95], [9.76, 5.22, 6.2], [0.47, 2.57, 10.67], [6.9, 10.95, 2.39], [6.17, 6.68, 0.05], [7.51, 5.38, 4.07], [10.19, 9.22, 5.29], [8.34, 1.68, 0.66]]}}, "density": {"method": "The volume that VASP's r²SCAN+rVV10 gave after the learned potential's quench.", "known_error": "It was 4% from the measured density (root mean square) in 45 oxide glasses and dense films.", "g_per_cm3": 2.28}, "thermal_conductivity": {"method": "Calculated by the harmonic theory of Allen and Feldman, in r²SCAN+rVV10 without spin, by our plane-wave PAW DFT code. That relaxed the cell's atoms again at its volume, to 0.003 eV/Å, and found its force constants by perturbation theory, at 500 eV and Γ. They were interpolated to 4×4×4 wavevectors, with the long-ranged forces of the Born charges. A mode's diffusivity sums its couplings to the others by the heat flux, and we gave that sum's delta function a Gaussian's standard deviation of 1.5 meV, which is four spacings of the lower half of the modes. The modes have Bose–Einstein statistics, and the structure is frozen at every temperature. Anharmonicity, the long free paths of sound waves, any electrons' heat and a film's interfaces are left out.", "known_error": "It usually reads low, and it failed its check on films. For about 55 bulk oxide glasses at room temperature, it gave a median 0.8 of the measured value, and 0.65 to 1.1 for eight in ten. About a quarter of those were measured as diffusivities, which we multiplied by our own heat capacities. For 19 oxide and nitride films the median was 0.8 too, but that range was 0.5 to 1.6, and it predicted the changes between one laboratory's films no better than assuming none. In–Zn and In–Ga–Zn oxides read 0.45 to 0.75, and no oxide of Hf or Zr could be checked. Other temperatures are nearly unchecked, and the cold values can be much lower still, as Si₃N₄'s was at 100 K.", "at_300_k_w_per_m_k": 0.917, "along_x_y_and_z_at_300_k_w_per_m_k": [0.843, 0.83, 1.08], "by_temperature_w_per_m_k": {"100 K": 0.457, "150 K": 0.637, "200 K": 0.761, "250 K": 0.85, "300 K": 0.917, "400 K": 1.01, "500 K": 1.07, "600 K": 1.11}}, "dielectric_response": {"method": "Perturbation theory in r²SCAN+rVV10 by our DFT code, on a shifted 2×2×2 mesh, with the ions' part from the harmonic modes at Γ. One soft mode can dominate that part in a cell.", "known_error": "These weren't themselves checked against measurements. In 356 oxide cells both constants were a median 2% above those of a method in VASP, whose static constant erred by about 25% against measured oxides. That one was 1.6 to 1.8 times too high for five of nine films with much La or Zr, and only 0.4 to 0.6 of the four highest measured constants, those of Nb₂O₅, SrTa₂O₆, LaLuO₃ and a bismuth borate.", "electronic_dielectric_constant": 2.19, "static_dielectric_constant": 4.11, "mean_born_charges_e": {"Al": 2.61, "O": -1.61, "Si": 3.2}}, "run_times": ["r²SCAN+rVV10 relaxation, perturbation theory with a field and Allen–Feldman sums in our DFT code (101 atoms): 468 s on 16 vCPUs (AMD EPYC)."]}